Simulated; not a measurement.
{"material": "amorphous Sn₀.₇Zr₀.₃O₂ on Si", "family": "amorphous insulators on silicon, germanium and other cubic channels", "design": {"channel": "Si", "host": "Sn", "guest": "Zr", "share": 0.3, "nitrogen": 0}, "what": "one periodic stack of amorphous Sn₀.₇Zr₀.₃O₂ and Si(001), with two interfaces", "formula": "Sn28Zr12O96Si88", "method": "A stack is periodic, with two abrupt interfaces on Si(001), and has no native oxide, interlayer, hydrogen or fixed charge. The insulator has just enough extra anions to take the electrons of the faces' cut bonds. The insulator was melted and quenched between the faces by the learned potential PET-MAD, with every mass set to 25 u, under restraints that keep the channel whole, its back bonds free of anions, the anions apart and the film unpolarised. Then r²SCAN relaxed it for up to about eight steps at one k-point, with the channel's inner planes held, and lined up the two sides by the potentials at their atoms. The insulator's edges are medians over 6 cells of the glass alone, which PET-MAD quenched and r²SCAN relaxed. They are from PBE0 with 1/ε∞ of exact exchange, in one snapshot of PET-MAD's zero-point and 300 K vibrations. The channel's edges are HSE06's at r²SCAN's lattice, with the valence edge raised as spin–orbit coupling raises r²SCAN's. The code is our DFT code, but for the channel's lattice and spin–orbit shift and the glass's ε∞, which are VASP's.", "check_against_measurements": {"summary": "This method failed its check, against internal photoemission from one group on 12 channels and photoemission from seven groups on silicon. Between channels, a change in the insulator's conduction edge over the channel's valence edge was 0.68 eV off (root mean square), where 0.5 was allowed and predicting no change gives 0.70. A change of insulator was 0.69 eV off for electrons, against 0.64, and 0.87 for holes, against 0.92. Without silica, both were about twice as far off as predicting no change. Against internal photoemission, the conduction edges of insulators other than silica lay 0.5 eV too low on silicon, on average, and 0.5 eV too high on germanium. Barriers for holes were 0.7 eV too high on average, and Al₂O₃'s and HfO₂'s on silicon 0.9 to 2.3 eV too high. Nine of the alloy channels weren't compared, SiGe among them. The channel's gap, which the barrier for electrons subtracts, is unchecked, as are the density, the permittivity and the bonds.", "properties": {}}, "caveats": ["The potential feels no long-range field, and it sets where the ions near the interface end up, and so the interface's dipole. Melting eight pairs again in r²SCAN moved their mean barriers by up to 0.7 eV, and the standard errors leave that out.", "A stack has a gap if r²SCAN gives it over 0.3 eV at its one k-point. The others are averaged in, and the mean is unsound if they are the majority.", "By our own rule, a cell is partly crystallised if its cations' strongest Bragg peak is over half a perfect crystal's. Glassy ones have 0.15 to 0.4 of it, and some lie between.", "The hybrid's gaps of these glasses can miss those of real films by about 2 eV either way. Silica's is 9.9 eV against a measured 8.9 (Afanas'ev and Stesmans, 2000)."], "this_stack": {"electron_barrier_ev": null, "hole_barrier_ev": null, "r2scan_gap_at_one_k_point_ev": 0.062}, "mean_of_all_stacks": {"electron_barrier_ev": null, "hole_barrier_ev": null, "percent_with_a_gap": 10.0}, "partly_crystallised": false, "strongest_bragg_peak_of_the_cations": 0.309, "mean_atom_of_the_channel_faces": {"bonds_to_insulator_anions": 2.062, "bonds_to_insulator_cations": 0.0, "bonds_along_the_face": 0.0, "share_with_under_four_bonds": 0.0}, "largest_force_left_ev_angstrom": 0.116, "quench_ps": 13.8, "structure_from_learned_potential": {"lattice_angstrom": [[10.88, 0.0, 0.0], [0.0, 10.88, 0.0], [0.0, 0.0, 33.77]], "sites_fractional": [["Si", 0.0131, 0.0142, 0.4105], ["Si", 0.2262, 0.218, 0.4047], ["Si", 0.9785, 0.4809, 0.4048], ["Si", 0.2675, 0.766, 0.4071], ["Si", 0.472, 0.9778, 0.4037], ["Si", 0.7708, 0.2759, 0.4004], ["Si", 0.5222, 0.5236, 0.4013], ["Si", 0.7252, 0.7352, 0.4061], ["Si", 0.1236, 0.3713, 0.365], ["Si", 0.3695, 0.1202, 0.3623], ["Si", 0.1204, 0.8734, 0.3666], ["Si", 0.3718, 0.6268, 0.3634], ["Si", 0.6258, 0.3785, 0.3608], ["Si", 0.8776, 0.1216, 0.3648], ["Si", 0.6218, 0.8755, 0.3637], ["Si", 0.8723, 0.6276, 0.3648], ["Si", 0.9998, 0.248, 0.3231], ["Si", 0.2445, 0.9948, 0.3228], ["Si", 0.9991, 0.75, 0.3242], ["Si", 0.2484, 0.4974, 0.3239], ["Si", 0.4977, 0.2485, 0.3231], ["Si", 0.7495, 0.0001, 0.3238], ["Si", 0.4985, 0.7503, 0.3225], ["Si", 0.752, 0.5039, 0.3218], ["Si", 0.125, 0.125, 0.2819], ["Si", 0.375, 0.375, 0.2819], ["Si", 0.125, 0.625, 0.2819], ["Si", 0.375, 0.875, 0.2819], ["Si", 0.625, 0.125, 0.2819], ["Si", 0.875, 0.375, 0.2819], ["Si", 0.625, 0.625, 0.2819], ["Si", 0.875, 0.875, 0.2819], ["Si", 0.0, 0.0, 0.2416], ["Si", 0.25, 0.25, 0.2416], ["Si", 0.0, 0.5, 0.2416], ["Si", 0.25, 0.75, 0.2416], ["Si", 0.5, 0.0, 0.2416], ["Si", 0.75, 0.25, 0.2416], ["Si", 0.5, 0.5, 0.2416], ["Si", 0.75, 0.75, 0.2416], ["Si", 0.125, 0.375, 0.2014], ["Si", 0.375, 0.125, 0.2014], ["Si", 0.125, 0.875, 0.2014], ["Si", 0.375, 0.625, 0.2014], ["Si", 0.625, 0.375, 0.2014], ["Si", 0.875, 0.125, 0.2014], ["Si", 0.625, 0.875, 0.2014], ["Si", 0.875, 0.625, 0.2014], ["Si", 0.0, 0.25, 0.1611], ["Si", 0.25, 0.0, 0.1611], ["Si", 0.0, 0.75, 0.1611], ["Si", 0.25, 0.5, 0.1611], ["Si", 0.5, 0.25, 0.1611], ["Si", 0.75, 0.0, 0.1611], ["Si", 0.5, 0.75, 0.1611], ["Si", 0.75, 0.5, 0.1611], ["Si", 0.125, 0.125, 0.1208], ["Si", 0.375, 0.375, 0.1208], ["Si", 0.125, 0.625, 0.1208], ["Si", 0.375, 0.875, 0.1208], ["Si", 0.625, 0.125, 0.1208], ["Si", 0.875, 0.375, 0.1208], ["Si", 0.625, 0.625, 0.1208], ["Si", 0.875, 0.875, 0.1208], ["Si", 0.001, 0.0001, 0.0781], ["Si", 0.2471, 0.2498, 0.0798], ["Si", 0.0024, 0.4991, 0.0796], ["Si", 0.2476, 0.75, 0.0774], ["Si", 0.4964, 0.0051, 0.081], ["Si", 0.7518, 0.2447, 0.0802], ["Si", 0.4969, 0.5084, 0.0811], ["Si", 0.7497, 0.7493, 0.0806], ["Si", 0.1287, 0.3761, 0.0377], ["Si", 0.3708, 0.1254, 0.0392], ["Si", 0.1187, 0.8719, 0.0351], ["Si", 0.3808, 0.6301, 0.0358], ["Si", 0.6249, 0.3793, 0.0458], ["Si", 0.875, 0.1233, 0.0361], ["Si", 0.6167, 0.8737, 0.0445], ["Si", 0.8707, 0.6197, 0.0403], ["Si", 0.9763, 0.2813, 0.9966], ["Si", 0.2646, 0.9856, 0.9964], ["Si", 0.9666, 0.7562, 0.9968], ["Si", 0.2834, 0.4721, 0.9977], ["Si", 0.4921, 0.2717, 0.0055], ["Si", 0.8289, 0.9853, 0.9827], ["Si", 0.4851, 0.7888, 0.9971], ["Si", 0.7546, 0.4817, 0.0015], ["O", 0.3069, 0.2949, 0.892], ["Sn", 0.3522, 0.9508, 0.7976], ["O", 0.0544, 0.1862, 0.8773], ["O", 0.1617, 0.6276, 0.5471], ["O", 0.64, 0.2892, 0.6152], ["O", 0.049, 0.9107, 0.6303], ["Sn", 0.6636, 0.6633, 0.5727], ["Sn", 0.4804, 0.7091, 0.6597], ["O", 0.8503, 0.9926, 0.816], ["O", 0.007, 0.711, 0.9523], ["O", 0.0588, 0.8933, 0.8822], ["O", 0.5774, 0.5518, 0.6757], ["O", 0.6006, 0.0986, 0.5588], ["O", 0.6243, 0.6256, 0.4135], ["Sn", 0.8038, 0.1714, 0.8315], ["O", 0.8387, 0.8402, 0.9937], ["Sn", 0.789, 0.0601, 0.5612], ["O", 0.8259, 0.5606, 0.8868], ["O", 0.5501, 0.7694, 0.9538], ["O", 0.3378, 0.4764, 0.7583], ["O", 0.2949, 0.0839, 0.6634], ["Sn", 0.2848, 0.4721, 0.8996], ["Sn", 0.8554, 0.2804, 0.7288], ["O", 0.5084, 0.0356, 0.4462], ["O", 0.08, 0.4792, 0.8922], ["O", 0.9173, 0.9478, 0.5475], ["O", 0.3532, 0.5302, 0.8347], ["O", 0.7564, 0.2235, 0.7742], ["O", 0.2302, 0.4696, 0.493], ["O", 0.6279, 0.0941, 0.8226], ["O", 0.4684, 0.2915, 0.6728], ["O", 0.015, 0.2449, 0.9512], ["O", 0.4019, 0.0837, 0.7574], ["O", 0.5101, 0.6281, 0.7676], ["Sn", 0.6354, 0.7473, 0.7502], ["O", 0.54, 0.0387, 0.6473], ["Sn", 0.9574, 0.054, 0.655], ["O", 0.9562, 0.8224, 0.765], ["O", 0.057, 0.0091, 0.7037], ["O", 0.7378, 0.7422, 0.8019], ["Sn", 0.6205, 0.1305, 0.4784], ["O", 0.539, 0.0698, 0.9037], ["Sn", 0.438, 0.4412, 0.7059], ["O", 0.8169, 0.1317, 0.8891], ["O", 0.9269, 0.4132, 0.6344], ["O", 0.6983, 0.2333, 0.4391], ["O", 0.8358, 0.1361, 0.6925], ["O", 0.2985, 0.2586, 0.4445], ["Sn", 0.2125, 0.4591, 0.5573], ["O", 0.7622, 0.7957, 0.4468], ["O", 0.4695, 0.4706, 0.4428], ["O", 0.3174, 0.957, 0.5797], ["O", 0.3722, 0.8715, 0.4144], ["O", 0.5741, 0.3066, 0.8904], ["Zr", 0.6665, 0.185, 0.6609], ["O", 0.0569, 0.1894, 0.6293], ["O", 0.5818, 0.2231, 0.9718], ["Sn", 0.6022, 0.8984, 0.917], ["Sn", 0.0765, 0.42, 0.6714], ["Sn", 0.4383, 0.193, 0.868], ["O", 0.3745, 0.8859, 0.9873], ["O", 0.7714, 0.6687, 0.7176], ["Sn", 0.4683, 0.0441, 0.5934], ["O", 0.4648, 0.5586, 0.9021], ["O", 0.8254, 0.24, 0.5591], ["Zr", 0.8626, 0.8578, 0.4955], ["Zr", 0.6541, 0.4785, 0.9049], ["O", 0.7962, 0.0676, 0.6233], ["Sn", 0.2238, 0.9413, 0.6292], ["Sn", 0.9953, 0.8817, 0.8262], ["Zr", 0.3788, 0.374, 0.4809], ["O", 0.7049, 0.0102, 0.9561], ["O", 0.5128, 0.8294, 0.8665], ["Sn", 0.5605, 0.1853, 0.7695], ["O", 0.0719, 0.3494, 0.5464], ["Zr", 0.0716, 0.0562, 0.9171], ["O", 0.3862, 0.406, 0.5463], ["Sn", 0.9668, 0.298, 0.5892], ["Zr", 0.3153, 0.6592, 0.7561], ["Zr", 0.9553, 0.3304, 0.8955], ["Zr", 0.0454, 0.6663, 0.8969], ["Sn", 0.678, 0.1846, 0.9245], ["O", 0.781, 0.3438, 0.922], ["O", 0.399, 0.2165, 0.5938], ["O", 0.3264, 0.7683, 0.8105], ["O", 0.5231, 0.7378, 0.6041], ["O", 0.5544, 0.8911, 0.7818], ["O", 0.5268, 0.2645, 0.5047], ["O", 0.9695, 0.701, 0.8406], ["O", 0.0341, 0.5327, 0.4446], ["O", 0.7374, 0.3575, 0.6908], ["O", 0.9579, 0.9615, 0.4502], ["O", 0.8716, 0.3371, 0.8409], ["Sn", 0.6722, 0.9047, 0.8285], ["O", 0.3533, 0.8529, 0.6602], ["O", 0.5914, 0.108, 0.7157], ["O", 0.4701, 0.2784, 0.8148], ["O", 0.6237, 0.4919, 0.5586], ["O", 0.9652, 0.565, 0.6901], ["O", 0.3504, 0.0476, 0.8461], ["O", 0.1967, 0.4014, 0.617], ["O", 0.3901, 0.3695, 0.9882], ["O", 0.872, 0.3895, 0.9929], ["O", 0.023, 0.3299, 0.7209], ["O", 0.7485, 0.0335, 0.5015], ["Zr", 0.554, 0.3281, 0.5642], ["O", 0.1441, 0.953, 0.7954], ["O", 0.6354, 0.5117, 0.837], ["Sn", 0.122, 0.6244, 0.4875], ["O", 0.9844, 0.7326, 0.4964], ["Sn", 0.8101, 0.5827, 0.8285], ["O", 0.2151, 0.0375, 0.9543], ["O", 0.1208, 0.119, 0.4176], ["O", 0.9479, 0.0056, 0.9554], ["O", 0.5532, 0.3691, 0.7501], ["O", 0.7632, 0.6289, 0.6207], ["Sn", 0.9468, 0.6482, 0.7432], ["Sn", 0.4898, 0.4597, 0.8004], ["Sn", 0.3065, 0.2636, 0.6433], ["O", 0.2487, 0.3708, 0.6896], ["O", 0.6807, 0.527, 0.9622], ["O", 0.7435, 0.8713, 0.8812], ["O", 0.7212, 0.7774, 0.5343], ["O", 0.8859, 0.5196, 0.7791], ["O", 0.2326, 0.6664, 0.8896], ["O", 0.2297, 0.7129, 0.4495], ["O", 0.3609, 0.6192, 0.6964], ["Sn", 0.3967, 0.6908, 0.862], ["O", 0.2327, 0.5131, 0.955], ["O", 0.8742, 0.3759, 0.4142], ["Zr", 0.1181, 0.8894, 0.7397], ["Zr", 0.7754, 0.5334, 0.6674], ["Zr", 0.4414, 0.9928, 0.7009], ["O", 0.3118, 0.8716, 0.7395], ["O", 0.5519, 0.8258, 0.7023], ["O", 0.135, 0.6892, 0.7413]]}, "structure_after_r2scan": {"lattice_angstrom": [[10.88, 0.0, 0.0], [0.0, 10.88, 0.0], [0.0, 0.0, 33.77]], "sites_fractional": [["Si", 0.0209, 0.0089, 0.4093], ["Si", 0.2326, 0.2136, 0.4046], ["Si", 0.9818, 0.4747, 0.4054], ["Si", 0.2725, 0.7628, 0.4058], ["Si", 0.4777, 0.9748, 0.4049], ["Si", 0.7722, 0.2726, 0.3992], ["Si", 0.5272, 0.5225, 0.4005], ["Si", 0.7303, 0.7337, 0.4059], ["Si", 0.1281, 0.3685, 0.3652], ["Si", 0.3762, 0.1182, 0.3623], ["Si", 0.1256, 0.8705, 0.3652], ["Si", 0.3755, 0.6242, 0.3625], ["Si", 0.6284, 0.3776, 0.3598], ["Si", 0.8814, 0.1185, 0.3646], ["Si", 0.6261, 0.875, 0.3637], ["Si", 0.8773, 0.6252, 0.3652], ["Si", 0.0014, 0.2477, 0.3235], ["Si", 0.2477, 0.9956, 0.323], ["Si", 0.0002, 0.7493, 0.3239], ["Si", 0.2488, 0.497, 0.3237], ["Si", 0.4992, 0.2489, 0.3228], ["Si", 0.7509, 0.0007, 0.3236], ["Si", 0.5005, 0.7512, 0.3228], ["Si", 0.7541, 0.505, 0.3221], ["Si", 0.125, 0.125, 0.2819], ["Si", 0.375, 0.375, 0.2819], ["Si", 0.125, 0.625, 0.2819], ["Si", 0.375, 0.875, 0.2819], ["Si", 0.625, 0.125, 0.2819], ["Si", 0.875, 0.375, 0.2819], ["Si", 0.625, 0.625, 0.2819], ["Si", 0.875, 0.875, 0.2819], ["Si", 0.0, 0.0, 0.2416], ["Si", 0.25, 0.25, 0.2416], ["Si", 0.0, 0.5, 0.2416], ["Si", 0.25, 0.75, 0.2416], ["Si", 0.5, 0.0, 0.2416], ["Si", 0.75, 0.25, 0.2416], ["Si", 0.5, 0.5, 0.2416], ["Si", 0.75, 0.75, 0.2416], ["Si", 0.125, 0.375, 0.2014], ["Si", 0.375, 0.125, 0.2014], ["Si", 0.125, 0.875, 0.2014], ["Si", 0.375, 0.625, 0.2014], ["Si", 0.625, 0.375, 0.2014], ["Si", 0.875, 0.125, 0.2014], ["Si", 0.625, 0.875, 0.2014], ["Si", 0.875, 0.625, 0.2014], ["Si", 0.0, 0.25, 0.1611], ["Si", 0.25, 0.0, 0.1611], ["Si", 0.0, 0.75, 0.1611], ["Si", 0.25, 0.5, 0.1611], ["Si", 0.5, 0.25, 0.1611], ["Si", 0.75, 0.0, 0.1611], ["Si", 0.5, 0.75, 0.1611], ["Si", 0.75, 0.5, 0.1611], ["Si", 0.125, 0.125, 0.1208], ["Si", 0.375, 0.375, 0.1208], ["Si", 0.125, 0.625, 0.1208], ["Si", 0.375, 0.875, 0.1208], ["Si", 0.625, 0.125, 0.1208], ["Si", 0.875, 0.375, 0.1208], ["Si", 0.625, 0.625, 0.1208], ["Si", 0.875, 0.875, 0.1208], ["Si", 0.9989, 0.0024, 0.0776], ["Si", 0.2463, 0.2494, 0.0803], ["Si", 0.0009, 0.4999, 0.0799], ["Si", 0.2458, 0.7523, 0.0779], ["Si", 0.4947, 0.0077, 0.0811], ["Si", 0.7502, 0.246, 0.08], ["Si", 0.4978, 0.5087, 0.0816], ["Si", 0.7497, 0.7494, 0.081], ["Si", 0.126, 0.3749, 0.0388], ["Si", 0.3672, 0.1253, 0.0391], ["Si", 0.117, 0.8738, 0.0349], ["Si", 0.3804, 0.6322, 0.0377], ["Si", 0.6236, 0.3804, 0.0453], ["Si", 0.8717, 0.1259, 0.035], ["Si", 0.611, 0.8697, 0.0457], ["Si", 0.869, 0.6208, 0.0406], ["Si", 0.9741, 0.2831, 0.9971], ["Si", 0.2613, 0.9868, 0.9961], ["Si", 0.9614, 0.7619, 0.9983], ["Si", 0.282, 0.4739, 0.0021], ["Si", 0.4871, 0.273, 0.0067], ["Si", 0.8229, 0.9901, 0.9811], ["Si", 0.48, 0.7887, 0.9978], ["Si", 0.7539, 0.4839, 0.0016], ["O", 0.2898, 0.3017, 0.8898], ["Sn", 0.3625, 0.9556, 0.7973], ["O", 0.0274, 0.1886, 0.8737], ["O", 0.203, 0.6306, 0.5426], ["O", 0.6687, 0.2766, 0.6109], ["O", 0.0744, 0.9346, 0.6173], ["Sn", 0.6742, 0.673, 0.576], ["Sn", 0.4886, 0.7084, 0.6626], ["O", 0.8735, 0.9917, 0.8207], ["O", 0.9992, 0.7152, 0.9538], ["O", 0.0703, 0.9063, 0.8817], ["O", 0.5865, 0.5489, 0.6747], ["O", 0.6249, 0.0689, 0.553], ["O", 0.6282, 0.6254, 0.4123], ["Sn", 0.8341, 0.1772, 0.8313], ["O", 0.8345, 0.847, 0.9948], ["Sn", 0.8138, 0.0604, 0.5578], ["O", 0.8384, 0.5646, 0.8897], ["O", 0.5499, 0.7669, 0.9557], ["O", 0.3577, 0.4618, 0.7573], ["O", 0.3195, 0.0891, 0.6605], ["Sn", 0.2705, 0.472, 0.9068], ["Sn", 0.8852, 0.2848, 0.7259], ["O", 0.5169, 0.0227, 0.4485], ["O", 0.0716, 0.4718, 0.8992], ["O", 0.9372, 0.9421, 0.5442], ["O", 0.3611, 0.5518, 0.8236], ["O", 0.7917, 0.2229, 0.7728], ["O", 0.2389, 0.4524, 0.4918], ["O", 0.6566, 0.0984, 0.8206], ["O", 0.5118, 0.2877, 0.671], ["O", 0.0122, 0.2456, 0.9513], ["O", 0.4277, 0.0856, 0.7575], ["O", 0.5224, 0.6257, 0.7678], ["Sn", 0.6416, 0.7525, 0.7535], ["O", 0.5647, 0.0356, 0.6471], ["Sn", 0.9782, 0.0587, 0.6493], ["O", 0.973, 0.8278, 0.766], ["O", 0.0772, 0.9832, 0.6948], ["O", 0.7497, 0.7389, 0.805], ["Sn", 0.6356, 0.1186, 0.4783], ["O", 0.5272, 0.0769, 0.9026], ["Sn", 0.4604, 0.4357, 0.7056], ["O", 0.8043, 0.1462, 0.8893], ["O", 0.9054, 0.4298, 0.6308], ["O", 0.6913, 0.2224, 0.435], ["O", 0.8627, 0.1399, 0.689], ["O", 0.3101, 0.2477, 0.4439], ["Sn", 0.2391, 0.4596, 0.5562], ["O", 0.7676, 0.7928, 0.4468], ["O", 0.475, 0.4681, 0.4417], ["O", 0.3467, 0.9556, 0.5797], ["O", 0.3745, 0.8701, 0.4132], ["O", 0.5559, 0.3169, 0.8952], ["Zr", 0.6877, 0.1884, 0.6607], ["O", 0.057, 0.2052, 0.6246], ["O", 0.5773, 0.2195, 0.9738], ["Sn", 0.5795, 0.9017, 0.9175], ["Sn", 0.1136, 0.4547, 0.6726], ["Sn", 0.4285, 0.2037, 0.8675], ["O", 0.3721, 0.8878, 0.9856], ["O", 0.7739, 0.6784, 0.7215], ["Sn", 0.5001, 0.0362, 0.5925], ["O", 0.4481, 0.5507, 0.9002], ["O", 0.8396, 0.2416, 0.5533], ["Zr", 0.8771, 0.8476, 0.4949], ["Zr", 0.6427, 0.4841, 0.9064], ["O", 0.8158, 0.0628, 0.6194], ["Sn", 0.2465, 0.9455, 0.6278], ["Sn", 0.0208, 0.8805, 0.8252], ["Zr", 0.3939, 0.3639, 0.48], ["O", 0.6956, 0.0117, 0.9556], ["O", 0.4715, 0.837, 0.8741], ["Sn", 0.588, 0.1853, 0.7696], ["O", 0.0725, 0.3875, 0.5511], ["Zr", 0.067, 0.0618, 0.9162], ["O", 0.4129, 0.4045, 0.5416], ["Sn", 0.9609, 0.3182, 0.5892], ["Zr", 0.3237, 0.6426, 0.7607], ["Zr", 0.939, 0.3356, 0.8989], ["Zr", 0.0261, 0.6561, 0.8992], ["Sn", 0.6644, 0.1877, 0.9245], ["O", 0.7658, 0.3501, 0.9234], ["O", 0.438, 0.2104, 0.5907], ["O", 0.3223, 0.7762, 0.8103], ["O", 0.5291, 0.7408, 0.6065], ["O", 0.5618, 0.8887, 0.788], ["O", 0.5503, 0.2584, 0.5038], ["O", 0.9776, 0.7052, 0.8425], ["O", 0.0395, 0.5228, 0.4453], ["O", 0.7534, 0.3562, 0.692], ["O", 0.9733, 0.9463, 0.4484], ["O", 0.8631, 0.3589, 0.8431], ["Sn", 0.6992, 0.9111, 0.8285], ["O", 0.362, 0.8528, 0.6619], ["O", 0.6154, 0.1037, 0.716], ["O", 0.4895, 0.2802, 0.8163], ["O", 0.6426, 0.4984, 0.5625], ["O", 0.9577, 0.5778, 0.6925], ["O", 0.3428, 0.064, 0.8431], ["O", 0.2646, 0.4014, 0.6114], ["O", 0.3859, 0.3716, 0.9883], ["O", 0.8724, 0.3938, 0.991], ["O", 0.049, 0.3417, 0.7183], ["O", 0.7801, 0.0379, 0.4966], ["Zr", 0.5811, 0.3304, 0.5617], ["O", 0.157, 0.9609, 0.7925], ["O", 0.6409, 0.5145, 0.8403], ["Sn", 0.1355, 0.6134, 0.4869], ["O", 0.9937, 0.7169, 0.4971], ["Sn", 0.8201, 0.5696, 0.83], ["O", 0.2095, 0.0416, 0.9545], ["O", 0.1247, 0.1167, 0.4165], ["O", 0.9399, 0.0059, 0.9522], ["O", 0.5772, 0.3684, 0.7514], ["O", 0.7704, 0.6561, 0.6248], ["Sn", 0.9477, 0.6562, 0.7447], ["Sn", 0.5046, 0.459, 0.8001], ["Sn", 0.3497, 0.2662, 0.6405], ["O", 0.2956, 0.3617, 0.6879], ["O", 0.6768, 0.533, 0.9632], ["O", 0.7223, 0.8648, 0.8837], ["O", 0.7332, 0.7791, 0.5352], ["O", 0.9043, 0.5222, 0.7808], ["O", 0.2182, 0.6499, 0.8882], ["O", 0.2344, 0.7057, 0.4474], ["O", 0.3734, 0.6183, 0.7], ["Sn", 0.3797, 0.6904, 0.862], ["O", 0.2268, 0.5233, 0.9606], ["O", 0.8741, 0.3725, 0.4141], ["Zr", 0.1383, 0.883, 0.7373], ["Zr", 0.7918, 0.5349, 0.6659], ["Zr", 0.4598, 0.9966, 0.7009], ["O", 0.3277, 0.8817, 0.7395], ["O", 0.5604, 0.8288, 0.7041], ["O", 0.146, 0.687, 0.7424]]}, "definitions": "The barrier for holes is the channel's valence edge less the insulator's, and that for electrons is the insulator's conduction edge less the channel's. By our own rule, the glass's valence edge passes over one filled level for every 20 anions, which in oxides usually puts it 0.2 to 0.7 eV under the highest, and with nitrogen can put it further. Its conduction edge passes over up to as many empty levels that are spread over fewer than ten atoms.", "notes_on_the_results": {"why_null": "Most of this design's stacks have no gap, so charge can cross their interfaces and pin the line-up. The mean barriers are left null, as are those of each stack with no gap."}, "run_times": ["r²SCAN and HSE06 on the channel's crystal in our DFT code (8 atoms): 26 s on 16 vCPUs (Intel Xeon).", "melt, quench and vibrations of the glass with PET-MAD, 6 runs (108 atoms): 1,077 to 2,449 s each on 4 vCPUs (AMD EPYC, Intel Xeon).", "r²SCAN relaxation of the glass in our DFT code, 6 runs (108 atoms): 269 to 759 s each on 16 vCPUs (AMD EPYC, Intel Xeon).", "levels of the glass in our DFT code, once with HSE06 and twice with dielectric-dependent PBE0, 6 runs (108 atoms): 345 to 586 s each on 16 vCPUs (AMD EPYC, Intel Xeon).", "melt and quench of the insulator on the channel with PET-MAD, 10 runs (224 atoms): 591 to 1,166 s each on 16 vCPUs (AMD EPYC, Intel Xeon).", "r²SCAN relaxation of the stack in our DFT code, 10 runs (224 atoms): 145 to 538 s each on 16 vCPUs (AMD EPYC, Intel Xeon)."]}